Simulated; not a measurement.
{"formula": "Pd5Cu7", "space_group": "C2/m", "property": "electric field gradients and quadrupole couplings", "method": {"name": "r²SCAN", "program": "our DFT code", "known_error": "In our tests on 74 crystals, 83 quadrupole couplings of various elements lay typically 10% from the measured ones, and within 25% four times in five, though small ones can be far off."}, "notes": ["The gradients are for atoms at rest. Vzz is the tensor's principal value of largest size. A coupling is the size of eQVzz/h, for the isotope's tabulated quadrupole moment Q (Stone, IAEA, INDC(NDS)-0833, 2021). A site's number counts its element's sites in the structure's order."], "caution": "Some of these results are doubtful; see the notes after them.", "values": {"sites": {"Pd1": {"Vzz_1e21_V_per_m2": 1.73, "asymmetry": 0.96, "isotope": "105Pd", "quadrupole_coupling_size_MHz": 27.6, "highest_NQR_line_MHz": 7.35}, "Pd2": {"Vzz_1e21_V_per_m2": 1.19, "asymmetry": 0.35, "isotope": "105Pd", "quadrupole_coupling_size_MHz": 19.0, "highest_NQR_line_MHz": 5.58}, "Pd3": {"Vzz_1e21_V_per_m2": -1.61, "asymmetry": 0.03, "isotope": "105Pd", "quadrupole_coupling_size_MHz": 25.7, "highest_NQR_line_MHz": 7.72}, "Cu1": {"Vzz_1e21_V_per_m2": 2.11, "asymmetry": 0.07, "Vzz_axis": "at 82° to its shortest bond (to Pd)", "isotope": "63Cu", "quadrupole_coupling_size_MHz": 11.2, "highest_NQR_line_MHz": 5.6}, "Cu2": {"Vzz_1e21_V_per_m2": -1.31, "asymmetry": 0.44, "Vzz_axis": "at 61° to its shortest bond (to Pd)", "isotope": "63Cu", "quadrupole_coupling_size_MHz": 6.95, "highest_NQR_line_MHz": 3.58}, "Cu3": {"Vzz_1e21_V_per_m2": 0.88, "asymmetry": 0.02, "Vzz_axis": "towards a neighbouring Cu", "isotope": "63Cu", "quadrupole_coupling_size_MHz": 4.7, "highest_NQR_line_MHz": 2.35}, "Cu4": {"Vzz_1e21_V_per_m2": 1.72, "asymmetry": 0.6, "Vzz_axis": "along a", "isotope": "63Cu", "quadrupole_coupling_size_MHz": 9.15, "highest_NQR_line_MHz": 4.84}}}, "structure": {"cell": {"a": 11.127, "b": 3.714, "c": 8.398, "beta": 115.91}, "sites": [["Pd", "2a", 0, 0, 0], ["Pd", "4i", 0.1565, 0, 0.4933], ["Pd", "4i", 0.2544, 0, 0.2435], ["Cu", "2d", 0, 0.5, 0.5], ["Cu", "4i", 0.0838, 0, 0.7558], ["Cu", "4i", 0.3332, 0, 0.9999], ["Cu", "4i", 0.4204, 0, 0.7523]], "relaxed_in": "r²SCAN", "starting_structure": "a calculated one from the Alexandria database"}, "ground_state": {"method": "r²SCAN", "program": "our DFT code", "energy_above_hull_meV_per_atom": 20, "magnetic_order": "none"}, "notes_on_the_results": {"notes": ["At Cu1, a coarser mesh of k-points changes the gradient by 6%.", "At Cu2, a coarser mesh of k-points changes the gradient by 9%.", "At Cu3, a coarser mesh of k-points changes the gradient by 5%.", "By Löwdin's projections, Cu1's d orbitals hold 9.78 electrons, and dxy + dx²−y² − (dxz + dyz)/2 − dz² is 0.00, with z along the axis of Vzz; Cu2's d orbitals hold 9.79 electrons, and dxy + dx²−y² − (dxz + dyz)/2 − dz² is 0.00, with z along the axis of Vzz; Cu4's d orbitals hold 9.79 electrons, and dxy + dx²−y² − (dxz + dyz)/2 − dz² is 0.00, with z along the axis of Vzz. These counts move charge from anions to cations, so they compare only between sites with like neighbours, and to about 0.03 electron. A positive imbalance makes Vzz more positive, but uneven p orbitals, which aren't counted, often outweigh it.", "The gradient at Pd1, Pd2 and Pd3 is what is left of large parts that cancel. In our repeats of gradients over 0.3 × 10²¹ V/m² that passed our other checks, our DFT code's and VASP's sizes differed by over a quarter at 3 of 36 sites of Pd and 12 of 55 of Pt.", "At Pd1, Pd2 and Pd3, a coarser mesh of k-points may change the gradient by up to a quarter, or by 0.04 × 10²¹ V/m² where it is small.", "Where the asymmetry is near 1, Vzz's sign and axis say little."]}, "run_times": {"this_property": ["Our DFT code, r²SCAN single point with electric field gradients, 2 runs (12 atoms): 29 s (675 k-points) and 40 s (1,152 k-points) on 16 vCPUs (AMD EPYC).", "Our DFT code, r²SCAN single point (12 atoms, 675 k-points): 34 s on 16 vCPUs (AMD EPYC).", "Together these used 27 vCPU-minutes."]}}